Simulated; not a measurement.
{"formula": "HgNiPuO6", "space_group": "C2/c", "property": "relaxed structure and formation energy", "method": {"name": "r²SCAN+U (U = 2.4 eV on Ni)", "program": "dft", "known_error": "On oxides and halides with a U in our tests, it missed measured formation enthalpies by 0.03 eV per atom and volumes by 1% on average."}, "notes": ["A learned potential took the relaxation's first steps, and DFT finished it. No distortion of lower symmetry was looked for, except any that an order of spins or orbitals brings, so the crystal may be unstable against one.", "The values with spin–orbit coupling rest on a further run, with no atom moved and the spins started along c. All the others leave it out. With Pa to Cm we haven't tested the coupling's effect on the formation energy against measurement, and it can differ much between functionals and between programs.", "The hull is built from a list of measured and predicted phases of these elements, in the same method. Most of those were relaxed by a learned potential and then loosely by DFT, which in a few left the potential's cell as it was.", "The energies of the metals with a U, and of O₂, F₂ and Cl₂, each have a shift that is fitted to measured formation enthalpies.", "The density takes Pu's mass number as 244.", "A label such as O1 counts that element's sites, in the structure's order.", "Our list of phases has no other structure of this formula, so none was compared.", "A partly filled 5f shell has several states in r²SCAN, and a calculation can end in one that is up to 0.1 eV per atom above the lowest, with another gap and another ranking of the magnetic orders. An order of the 5f electrons can distort a crystal far more here than it really does: in our tests it strained a cubic one by 3.5%.", "The moments on plutonium are the spins alone, without the orbital moment, which opposes the spin and is usually as large or larger. The real moments on plutonium, and their order, may be quite different, or they may vanish.", "Plutonium has no stable isotope, so this crystal is radioactive.", "Its gap is called direct or indirect in the zone of the magnetic cell, which is twice as large as the crystal's primitive cell and folds its bands. r²SCAN puts the filled 5f levels of plutonium too high and the empty ones too low, so the real gap may be much wider than r²SCAN's, as it was by 1.5 to 2 eV in our tests of three dioxides.", "With spin–orbit coupling a gap in r²SCAN+U is usually too narrow, so it needn't be nearer the real one than the gap without.", "r²SCAN+U can choose the wrong magnetic order, or give one to a crystal that really has none."], "caution": "Some of these results are doubtful; see the notes after them.", "structure": {"cell": {"a": 5.564, "b": 8.679, "c": 10.279, "beta": 91.03}, "sites": [["Hg", "4a", 0, 0, 0], ["Ni", "4e", 0, 0.2699, 0.25], ["Pu", "4e", 0, 0.6063, 0.25], ["O", "8f", 0.1114, 0.435, 0.1457], ["O", "8f", 0.1507, 0.1251, 0.1451], ["O", "8f", 0.153, 0.246, 0.6464]], "relaxed_in": "r²SCAN+U (U = 2.4 eV on Ni)", "before_relaxation": {"source": "a calculated one from the Alexandria database", "space_group": "P-31c", "cell": {"a": 5.342, "c": 9.862}, "sites": [["Hg", "2b", 0, 0, 0], ["Ni", "2c", "1/3", "2/3", 0.25], ["Pu", "2d", "2/3", "1/3", 0.25], ["O", "12i", 0.0112, 0.3666, 0.6395]]}}, "values": {"formation_energy_eV_per_atom": -1.519, "energy_above_hull_meV_per_atom": 91, "band_gap_eV": 1.0, "gap_is_direct": true, "least_direct_gap_eV": 1.0, "density_g_per_cm3": 8.02, "volume_Å3_per_atom": 13.79, "magnetic_order": "antiferromagnetic", "kind_of_order_is_decided_in_this_method": false, "net_moment_μB_per_formula_unit": 0.0, "formation_energy_with_spin_orbit_eV_per_atom": -1.582, "band_gap_with_spin_orbit_eV": 0.84, "dimensions_of_bonding": 3, "is_polar": false, "nearest_neighbours_Å": {"Ni–O": 1.86, "Pu–O": 1.88, "Hg–O": 2.02}, "neighbours": {"Hg": "6 O (2 at 2.02, 2 at 2.71 and 2 at 2.74 Å, the nearest two 180° apart)", "Ni": "6 O (2 at 1.86, 2 at 1.90 and 2 at 2.19 Å) [NiO₆ octahedron, uneven bonds, angles 81 to 95°]", "Pu": "6 O (2 at 1.88, 2 at 1.94 and 2 at 2.21 Å) [PuO₆ octahedron, uneven bonds, angles 80 to 94°]", "O1": "1 Ni at 1.90 Å, 1 Pu at 1.94 Å and 1 Hg at 2.71 Å", "O2": "1 Ni at 1.86 Å, 1 Hg at 2.02 Å and 1 Pu at 2.21 Å", "O3": "1 Pu at 1.88 Å, 1 Ni at 2.19 Å and 1 Hg at 2.74 Å"}, "shortest_distances_of_other_pairs_Å": {"Ni–Pu": 2.92, "Hg–Ni": 3.48, "Hg–Pu": 3.87}, "lowest_mixture_of_other_formulas": [{"formula": "PuO2", "space_group": "Fm-3m", "share_of_atoms": 0.333, "formation_energy_eV_per_atom": -3.679, "structure_is_from": "the Materials Project"}, {"formula": "Ni7O8", "space_group": "Fm-3m", "share_of_atoms": 0.238, "formation_energy_eV_per_atom": -1.166, "structure_is_from": "our own calculations"}, {"formula": "HgO", "space_group": "Pnma", "share_of_atoms": 0.222, "formation_energy_eV_per_atom": -0.477, "structure_is_from": "the Materials Project"}, {"formula": "O2", "share_of_atoms": 0.206}], "energy_above_that_mixture_meV_per_atom": 91}, "notes_on_the_results": {"notes": ["The lowest orders lie so close that the rougher and the final runs rank them differently, so the kind of order isn't decided.", "The crystal's relaxation began in space group P-31c with 18 atoms in the primitive cell, and didn't keep that symmetry.", "Through its 6 O, Hg shares corners with 6 Ni and 6 Pu. Through its 6 O, Ni shares edges with 3 Pu, and corners with 6 Hg. Through its 6 O, Pu shares edges with 3 Ni, and corners with 6 Hg.", "The formation energy is relative to solid Hg, Ni's fitted energy, distorted δ-Pu (not its usual form, antiferromagnetic in r²SCAN, unlike the real metal) and O₂'s fitted energy.", "Against the structure on which the magnetic orders were first compared, the lowest one's relaxation strains the crystal by up to 5.5% and shifts atoms by up to 0.61 Å.", "Occupations of the d shells' natural orbitals, out of 1 for each spin, with U = 2.4 eV on Ni: Ni, majority 1.00, 0.99 × 3, 0.63 and minority 0.99 × 3, 0.37, 0.20.", "The electrons with a U may settle in several states, and this is the lowest that a search found in this cell.", "Its band edges weren't searched for again with spin–orbit coupling, so its gap with that may be too wide."]}, "run_times": {"relaxation_and_ground_state": ["The learned potential PET-OMat, first guess at the structure, which DFT may not use (18 atoms): 9 s on 4 vCPUs (AMD EPYC).", "r²SCAN+U single point, 27 runs: from 26 s (18 atoms, 108 k-points, light settings) to 3.0 min (18 atoms, 75 k-points, spin-polarised, light settings) on 4 vCPUs (Intel Xeon), summing to 39 min.", "r²SCAN+U single point, 96 runs (spin-polarised): from 15 s (18 atoms, 72 k-points, light settings) to 6.3 min (72 atoms, 20 k-points, light settings) on 16 vCPUs, summing to 2.7 h.", "r²SCAN+U single point (72 atoms, 48 k-points, spin-polarised): 10 min on 32 vCPUs (Intel Xeon).", "r²SCAN+U search for the lowest filling of the orbitals, 3 runs (spin-polarised, light settings): from 49 s (36 atoms, 6 k-points) to 2.3 min (18 atoms, 12 k-points) on 4 vCPUs (Intel Xeon), summing to 4.6 min.", "r²SCAN+U relaxation, 13 runs: from 73 s (18 atoms, 196 k-points, spin-polarised, 5 steps) to 45 min (36 atoms, 90 k-points, spin-polarised, 29 steps) on 16 vCPUs, summing to 2.4 h.", "r²SCAN+U relaxation (72 atoms, 48 k-points, spin-polarised, 5 steps): 45 min on 32 vCPUs (Intel Xeon).", "r²SCAN+U relaxation, unconverged (18 atoms, 196 k-points, spin-polarised, 30 steps): 20 min on 16 vCPUs (Intel Xeon).", "r²SCAN+U single point with band energies, 3 runs (36 atoms, spin-polarised): from 52 s (12 k-points, bands at 12 k-points) to 4.4 min (90 k-points, bands at 75 k-points) on 16 vCPUs (Intel Xeon), summing to 9.2 min.", "r²SCAN+U+SOC single point with band energies (36 atoms, 12 k-points, bands at 12 k-points): 12 min on 16 vCPUs (Intel Xeon).", "Together these used 125 vCPU-hours."]}}